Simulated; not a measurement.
{"subject": "Segregation of S to the coincidence interface of Ir(111) with O-terminated α-quartz SiO2(0001)", "series": ["Guests at the coincidence interface of Ir(111) with O-terminated α-quartz SiO2(0001), in which the guest changes", "S at the interfaces of Ir (fcc), in which the other material or the faces that meet changes"], "method": "Plane-wave PAW r²SCAN, at a cutoff of 570 eV, with no spin–orbit coupling, zero-point energy or entropy. The periodic cell has 146 sites and one guest for every 0.83 nm² of the interface, 9.8 Å from its images. Its size is fixed, and its second interface, whose atoms are held, is 12.7 Å away across the Ir. The learned potential PET-MAD proposed forms at the interface from 112 starts, and from more in a second search. r²SCAN relaxed 8 of those forms, mostly the likeliest to be lowest. The perfect crystal, in a cell of 108 sites, was searched likewise. The starts had the guest both on sites and in holes, and an atom that it replaces goes to the perfect crystal. A guest beside a vacancy wasn't tried, and a large one may lie lower there. Nor was it tried on the sites of the SiO2 or inside that, where it may lie lower. Relaxations ran to 0.015 eV/Å, looser than the program's default, on 6 k-points with a Gaussian smearing of 0.25 eV. Each energy is a single point on 31 k-points, at a smearing of 0.15 eV, with a search for lower electronic states, extrapolated to no smearing. In those the program solves a few k-points and interpolates to the rest, which isn't its default, and the search's trials take a coarser mesh. The other cells' meshes are about as dense. The other methods are such single points on r²SCAN's lowest structures, scaled to their own volume of Ir: PBEsol (510 eV, lengths × 0.9959) and RPBE (510 eV, lengths × 1.011). Neighbours are an element's atoms up to 1.25 times as far as its nearest. A segregation energy is a form's energy less that of the guest's lowest form in the perfect crystal, so a negative one means that the interface binds it. Whether the guest would dissolve or precipitate isn't tested.", "known_errors": "In our tests on 6 cases at interfaces, twice the area moved the lowest segregation energy by 0.04 eV on average (8% of the mean size, and at most 0.11 eV), and the change in the work of separation by 0.07 eV on average (8% of the mean size, and at most 0.18 eV). Harder searches on other potentials found a form over 0.05 eV lower, in the bulk or at the interface, in none of 20 random cases, and on the faces in 4 of 20. None of those tests had a compound wire or SiO2. ", "lab_check": "Too few measurements could be compared to pass or fail our segregation energies at interfaces. Against the only one, a loosely measured enthalpy at Al's interface with Al₂O₃, r²SCAN bound the guest too weakly, by 57% of the measured size.", "clean_interface": {"method": "r²SCAN", "surface_cells_of_wire_and_partner": [13, 4], "angle_between_their_shortest_lattice_vectors_deg": 13.9, "wire_strain_percent": 0, "partner_principal_strains_percent": [-0.4, -0.4], "wire_thickness_A": 12.7, "partner_thickness_A": 11.1, "wire_atoms_in_a_full_layer": 13, "wire_atoms_added_at_the_interface": 0, "wires_outer_layers": [{"atoms": 13, "spacing_from_the_partners_first_layer_A": 1.86}], "pairs_across_the_interface": {"Ir-O": {"shortest_A": 1.94, "within_2.48_A": {"pairs_per_nm2": 14.4, "mean_A": 2.1}}, "Ir-Si": {"shortest_A": 3.01, "within_3.02_A": {"pairs_per_nm2": 1.2, "mean_A": 3.01}}}, "work_of_parting_one_layer_within_the_wire_J_m2": 5.17, "bonds_that_the_partners_bare_face_formed_A": {"O-O": [1.6, 1.61, 1.61, 1.61]}, "partner": "Every layer of it has distorted, by 0.25 to 0.74 Å.", "found_by": "learned potentials' searches over translations and the number of the wire's atoms, with the lowest forms relaxed in r²SCAN. The orientation and termination were chosen, and the interface was kept sharp."}, "doubts": ["Some of these results are doubtful; see the notes after them."], "in_the_perfect_crystal": [{"form": "in place of Ir", "r²SCAN": {"site_without_the_guest": {"neighbours": "12 Ir at a mean 2.72 Å", "Voronoi_volume_A3": 14.2}, "guest_off_that_site_A": 0.62, "guest_to_neighbours_A": {"Ir": [2.34, 2.34, 2.34, 2.35, 2.83, 2.83, 2.83, 2.83]}, "guest_Voronoi_volume_A3": 14.2, "largest_move_of_the_host_A": 0.05, "guest_Bader_charge_e": -0.19}}], "at_the_interface": [{"form": "interstitial, 0.6 Å from the plane, towards the SiO2", "such_places_per_nm2": 1.2, "r²SCAN": {"nearest_site_of_the_clean_cell_A": 0.85, "guest_to_neighbours_A": {"O": [1.61], "Ir": [2.18, 2.27, 2.35]}, "guest_Voronoi_volume_A3": 12.7, "largest_move_of_the_host_A": 1.16, "guest_Bader_charge_e": 0.58, "segregation_energy_eV": -3.03}}, {"form": "interstitial, 0.6 Å from the plane, towards the SiO2", "such_places_per_nm2": 1.2, "r²SCAN": {"nearest_site_of_the_clean_cell_A": 0.79, "guest_to_neighbours_A": {"O": [1.61], "Ir": [2.19, 2.25, 2.35]}, "guest_Voronoi_volume_A3": 12.7, "largest_move_of_the_host_A": 1.15, "guest_Bader_charge_e": 0.57, "segregation_energy_eV": -2.97}}, {"form": "interstitial, 0.9 Å from the plane, towards the SiO2", "such_places_per_nm2": 1.2, "r²SCAN": {"nearest_site_of_the_clean_cell_A": 1.32, "guest_to_neighbours_A": {"O": [1.81, 2.08], "Ir": [2.29, 2.32]}, "guest_Voronoi_volume_A3": 14.6, "largest_move_of_the_host_A": 0.89, "guest_Bader_charge_e": 0.42, "segregation_energy_eV": -2.95}}, {"form": "interstitial, 0.8 Å from the plane, towards the SiO2", "such_places_per_nm2": 1.2, "r²SCAN": {"nearest_site_of_the_clean_cell_A": 1.18, "guest_to_neighbours_A": {"O": [1.65], "Ir": [2.19, 2.33]}, "guest_Voronoi_volume_A3": 13.1, "largest_move_of_the_host_A": 0.89, "guest_Bader_charge_e": 0.59, "segregation_energy_eV": -2.86}}, {"form": "interstitial, 0.9 Å from the plane, towards the SiO2", "such_places_per_nm2": 1.2, "r²SCAN": {"nearest_site_of_the_clean_cell_A": 1.18, "guest_to_neighbours_A": {"O": [1.64], "Ir": [2.19, 2.36]}, "guest_Voronoi_volume_A3": 13.2, "largest_move_of_the_host_A": 0.94, "guest_Bader_charge_e": 0.64, "segregation_energy_eV": -2.84}}, {"form": "interstitial, 0.9 Å from the plane, towards the SiO2", "such_places_per_nm2": 1.2, "r²SCAN": {"nearest_site_of_the_clean_cell_A": 1.3, "guest_to_neighbours_A": {"O": [1.68], "Ir": [2.23, 2.3]}, "guest_Voronoi_volume_A3": 13.5, "largest_move_of_the_host_A": 0.85, "guest_Bader_charge_e": 0.53, "segregation_energy_eV": -2.69}}], "lowest_form": {"segregation_energy_eV": {"r²SCAN": -3.03, "PBEsol": -2.86, "RPBE": -2.67}, "agreement": "The methods agree on the sign. In r²SCAN, PBEsol and RPBE the interface binds the guest. They span 0.36 eV, or 12% of the largest."}, "cohesion": {"method": "The cell is parted between its two materials by 13 Å of vacuum, with a dipole correction, and relaxed. The change in the work of separation is the guest's energy on the faces less that in its lowest form at the interface (Rice and Wang's measure), so a positive one strengthens it and a negative one embrittles it. This is ideal brittle parting, with no plasticity, and it matters only as far as the guest gathers there. r²SCAN relaxed 2 of the potential's forms on the faces. The two materials stay joined at the cell's second interface.", "lab_check": "This sort missed its lab check, of the sign of a guest's effect on adhesion. With the guest in the lowest form that counted on either face, r²SCAN (in some cases r²SCAN+rVV10) had the right sign in 12 of 13 cases where it lowers a measured adhesion, and in 6 of 11 where it raises one (3 of 11 before we found values on oxides' faces unsound, and stopped counting them). With the guest kept on the wire's face those were 9 of 13 and 9 of 11. Most of the measurements are loose, and a bare face can be far more reactive than a real one.", "doubts": ["The bare oxygen-rich face is far more reactive than a real one, and the lowest way of pairing its oxygens wasn't searched for.", "Some of these results are doubtful; see the notes after them."], "with_the_guest_on_the_face_of_the_wire": {"form": "added, 1.7 Å beyond the outermost plane of the face of Ir", "r²SCAN": {"guest_to_neighbours_A": {"Ir": [2.29, 2.29, 2.29]}, "largest_move_of_the_host_A": 0.09, "guest_Bader_charge_e": -0.25, "change_in_work_function_eV": -0.15, "segregation_energy_eV": -5.04}, "change_in_work_of_separation_eV_per_guest": {"r²SCAN": -2.01, "PBEsol": -1.96, "RPBE": -2.02}, "at_this_coverage": {"r²SCAN": {"J_m2": -0.39, "percent_of_the_clean_work": -11.1}}, "agreement": "The methods agree on the sign. In r²SCAN, PBEsol and RPBE it lowers the work of this parting, which may not be the easiest. They span 0.06 eV, or 3% of the largest."}, "with_the_guest_on_the_face_of_the_other_material": "No value is given. That parting may be the easier one.", "notes_on_the_results": {"doubts": ["So its faces are metastable, and the value of a guest that disturbs them is unsure by up to about 3.6 eV."]}}, "structure": {"about": "The lowest form at the interface, relaxed in r²SCAN, in Å, from the guest outwards. The interface is normal to z.", "cell": [[9.515, 2.354, 0.0], [-6.797, 7.063, 0.0], [0.9, 0.048, 23.887]], "atoms": "S 0.00 0.00 0.00; O -0.29 -0.79 1.37; Ir 1.25 -0.73 -1.63; Ir -1.60 -0.69 -1.45; Ir -0.20 1.70 -1.61; O 0.42 1.86 2.05; Si 0.24 -2.38 1.57; O 2.50 1.63 0.40; O -3.02 -0.62 0.19; O -2.16 1.38 1.91; O -0.08 -3.25 0.30; Si 1.64 2.65 1.32; O 1.81 -2.25 1.84; Ir 2.59 1.66 -1.56; Si -0.90 1.59 2.92; Ir -0.15 -3.07 -1.62; Si -3.41 0.67 1.17; Ir -2.93 1.74 -1.64; Ir -0.19 0.07 -3.79; O -0.78 0.26 3.83; O -0.61 -2.92 2.80; O 1.17 3.91 0.42; O 4.14 -0.59 0.40; Ir 3.93 -0.68 -1.56; Ir 2.55 -3.03 -1.67; Ir 1.19 4.00 -1.54; O -4.10 1.78 0.16; Ir -2.87 -3.06 -1.65; Ir 2.57 0.10 -3.75; Ir -4.20 -0.70 -1.62; Ir 1.18 -2.27 -3.78; Ir 1.20 2.43 -3.74; Ir -1.52 -2.26 -3.77; Ir -1.53 2.44 -3.74; Ir -2.89 0.10 -3.81; Si 2.79 -2.34 3.12; O 2.59 3.16 2.52; Si -2.20 -3.06 3.12; O -4.42 0.08 2.26; O -1.05 2.81 3.97; O 2.32 -1.29 4.25; O -2.55 -1.73 3.98; Si -1.65 -0.67 4.82; O 3.52 1.01 3.82; O 4.29 -2.00 2.66; Si 5.05 -1.60 1.28; Si 2.99 0.00 4.96; Ir 3.92 -2.25 -3.76; O -0.61 -1.37 5.81; Ir -5.55 1.68 -1.60; O 5.27 -2.96 0.43; Ir -0.17 -1.50 -5.97; Ir 1.18 0.87 -5.98; O 1.83 0.68 5.85; Si -0.17 3.83 4.88; Ir -4.26 2.45 -3.83; Ir -1.54 0.86 -5.98; Ir 5.28 -3.03 -1.54; O -2.69 0.21 5.68; O 1.16 3.15 5.50; O -4.15 3.24 3.72; Ir 5.26 0.08 -3.78; Si -5.67 0.14 3.28; O 0.59 -3.67 5.45; Ir 2.54 -1.49 -5.98; O 6.42 -0.84 1.78; Ir -5.61 0.06 -3.73; Ir -0.16 3.23 -5.98; Ir -2.90 -1.49 -5.99; Si 0.20 -2.55 6.53; O -5.33 1.07 4.54; Si 1.79 2.12 6.57; Ir 3.91 0.87 -5.97; Ir 1.18 -3.85 -5.99; Ir 2.54 3.22 -5.98; O 4.23 -0.46 5.88; Ir -1.54 -3.84 -5.97; Ir -2.89 3.22 -5.97; Ir -4.26 0.87 -5.99; Si -4.91 2.56 4.98; Si -3.02 1.28 6.84; O 1.54 -1.99 7.24; O -3.89 2.49 6.22; O -1.66 1.92 7.39; Ir 6.63 -2.30 -3.73; Ir 5.26 -1.49 -5.97; O 3.33 2.38 7.03; O 0.89 2.19 7.89; Ir -6.97 2.41 -3.72; Ir 1.18 -0.71 -8.19; O -0.73 -3.19 7.67; Ir -0.18 1.64 -8.21; Ir -1.55 -0.71 -8.22; O 7.14 -2.01 4.00; Si 5.01 -1.47 6.87; O 5.65 -2.69 6.04; Ir 2.54 1.64 -8.20; Ir -0.18 -3.06 -8.21; Si -0.57 2.00 8.55; Ir -2.90 1.65 -8.20; O -3.83 0.59 8.04; Ir 3.90 -0.71 -8.21; Ir 2.53 -3.07 -8.21; Si 2.52 -2.29 8.49; O 4.03 -2.10 7.98; Ir 1.18 4.00 -8.20; Ir -2.90 -3.07 -8.19; Ir -1.53 4.00 -8.17; Si -2.05 -2.86 8.53; Ir -4.27 -0.72 -8.20; O -0.52 0.65 9.41; O -2.05 -1.46 9.32; O 6.19 -0.65 7.58; Si -5.31 0.06 8.39; O 2.24 -1.11 9.64; Ir -5.62 1.63 -8.19; O -0.81 3.26 9.58; O 2.24 -3.69 9.25; O 4.41 1.02 9.22; Ir -0.18 0.07 -10.38; Ir 1.18 -2.29 -10.39; Ir 2.56 0.09 -10.40; Ir -1.56 2.41 -10.37; Ir 1.18 2.45 -10.46; Ir -2.92 0.06 -10.41; Ir -1.54 -2.27 -10.46; O -6.12 1.07 9.37; Ir 3.89 -2.27 -10.44; Ir -0.65 0.83 11.36; Ir 0.76 -1.48 11.32; Ir -4.26 2.45 -10.45; Ir -2.04 -1.43 11.29; Ir 2.07 0.92 11.37; Ir 5.24 0.08 -10.46; Ir 0.66 3.19 11.35; Ir -5.64 0.08 -10.43; Ir -3.36 0.90 11.35; Ir -1.98 3.22 11.29; Ir 3.44 -1.45 11.32; Ir -0.70 -3.83 11.32; Ir 2.11 -3.81 11.24; Ir 4.75 0.93 11.20; O 7.50 -1.67 9.71; Ir 6.61 -2.28 -10.35; Ir -6.98 2.44 -10.46; Ir -6.11 0.93 11.30; Ir 6.16 -1.46 11.33"}, "notes_on_the_results": {"doubts": ["A form that counts at the interface moves three or more of the host's atoms by over 0.6 Å in this narrow cell, so its energy may depend on the coverage. "]}, "run_times": ["relaxations with the learned potential PET-MAD, which propose the guest's sites, 3 runs (108 to 146 atoms): 92 to 1,109 s each on 16 vCPUs (AMD EPYC).", "r²SCAN relaxation, 4 runs (108 to 109 atoms): 135 to 284 s each on 8 vCPUs (AMD EPYC).", "r²SCAN single point, with a search for lower electronic states, in the DFT code (108 atoms): 302 s on 16 vCPUs (AMD EPYC).", "r²SCAN single point, with a search for lower electronic states, in the DFT code, 4 runs (108 to 147 atoms): 51 to 89 s each on one H100.", "PBEsol stresses of the perfect crystal, for its lattice, in the DFT code (1 atoms): 5 s on 16 vCPUs (AMD EPYC).", "PBEsol single point, with a search for lower electronic states, in the DFT code (108 atoms): 202 s on 16 vCPUs (AMD EPYC).", "PBEsol single point, with a search for lower electronic states, in the DFT code, 3 runs (108 to 146 atoms): 22 to 30 s each on one H200.", "RPBE stresses of the perfect crystal, for its lattice, in the DFT code (1 atoms): 5 s on 16 vCPUs (AMD EPYC).", "RPBE single point, with a search for lower electronic states, in the DFT code (108 atoms): 171 s on 16 vCPUs (AMD EPYC).", "RPBE single point, with a search for lower electronic states, in the DFT code, 6 runs (108 to 147 atoms): 26 to 46 s each on one H100.", "r²SCAN relaxation, 6 runs (146 to 147 atoms): 18 to 32 s each on one H100.", "r²SCAN relaxation, 12 runs (146 to 147 atoms): 465 to 1,132 s each on 16 vCPUs (AMD EPYC, Intel Xeon).", "r²SCAN single point, with a search for lower electronic states, in the DFT code, 7 runs (146 to 147 atoms): 58 to 72 s each on one H200.", "r²SCAN relaxation, 3 runs (146 to 147 atoms): 22 to 34 s each on one H200.", "PBEsol single point, with a search for lower electronic states, in the DFT code, 3 runs (147 atoms): 32 to 38 s each on one H100."]}